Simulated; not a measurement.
{"formula": "Mg3InSn", "space_group": "P2_1/m", "property": "Mössbauer parameters", "of": {"nucleus": "119Sn"}, "method": {"name": "r²SCAN", "program": "dft", "known_error": "In our tests its isomer shifts missed 27 measured ones by 0.12 mm/s on average, and its splittings were typically a quarter off, and too large for tin(II)."}, "notes": ["The parameters are for atoms at rest. Velocities are for the γ ray of 23.87 keV. The splitting has the sign of eQVzz, for the excited level's tabulated quadrupole moment Q of −132 mb (Stone, IAEA, INDC(NDS)-0833, 2021).", "The isomer shift is against CaSnO₃ or SnO₂, from the density at the nucleus by a straight line that is fitted to the measured shifts of 27 sites. How well it ranks similar crystals hasn't been tested.", "Spin–orbit coupling is left out, which can move the gradients at and beside In and Sn. In our tests it moved some heavy elements' by next to nothing, and Bi's in Bi₂Se₃ by over half."], "values": {"sites": {"Sn": {"isomer_shift_mm_per_s": 2.5, "quadrupole_splitting_mm_per_s": 0.96, "Vzz_1e21_V_per_m2": -10.8, "asymmetry": 0.63, "Vzz_axis": "at 27° to its shortest bond (to Mg)"}}}, "structure": {"cell": {"a": 5.14, "b": 5.444, "c": 8.71, "beta": 106.29}, "sites": [["Mg", "2e", 0.0521, 0.25, 0.2937], ["Mg", "2e", 0.6591, 0.25, 0.4973], ["Mg", "2e", 0.8506, 0.25, 0.894], ["In", "2e", 0.2393, 0.25, 0.6705], ["Sn", "2e", 0.4577, 0.25, 0.11]], "relaxed_in": "r²SCAN", "starting_structure": "a calculated one from the Alexandria database"}, "ground_state": {"method": "r²SCAN", "program": "dft", "energy_above_hull_meV_per_atom": 149, "magnetic_order": "none"}, "notes_on_the_results": {"notes": ["By Löwdin's projections, Sn's valence shell holds 1.77 s and 3.36 p electrons, of which the p orbital along the axis of Vzz holds 1.33 electrons, and the two across it 1.02 each on average. These counts move charge from anions to cations, so they compare only between sites with like neighbours, and to about 0.03 electron. In our tests such counts followed large changes of a gradient, but not always those of about 10%. In a few test crystals an s electron was worth about +3.6 mm/s of shift, and a p electron −0.4."]}, "run_times": {"this_property": ["r²SCAN single point with electric field gradients, 2 runs (10 atoms): 28 s (792 k-points) and 55 s (1,760 k-points) on 16 vCPUs (Intel Xeon).", "r²SCAN single point (10 atoms, 400 k-points): 21 s on 16 vCPUs (Intel Xeon).", "Together these used 28 vCPU-minutes."]}}